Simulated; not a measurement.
{"compound": "Al(C14H22N5)(Me)2", "formula": "C16H28AlN5", "g_per_mol": 317.4, "ligands_with_charges_guessed_from_their_bond_lengths": {"C14H22N5": "Cc1cc(C)n(CC[N-]CCn2nc(C)cc2C)n1, bound by 2 N", "Me": "[CH3-], bound by 1 C"}, "crystal": "The start is a measured structure (at 100 K, Bing Lian et al., 2007, doi:10.1021/ic061749z; COD 4307208). As it's used here, it's in P2_1/c and is made of molecules, with 4 C16H28AlN5 in a primitive cell.", "method": "Plane-wave PAW DFT in VASP 6.6.1, at 520 eV, without spin–orbit coupling. rev-vdW-DF2 relaxed the crystal, with its cell and in its starting symmetry unless a mode at Γ proved clearly unstable, and the free molecule. r²SCAN-D4, r²SCAN+rVV10 and, in all but the dearest crystals, PBE0-D4 are single points on those structures. The compound is taken to stay this crystal and to evaporate whole: melting, other crystal forms, the loss of a ligand and decomposition weren't calculated, so a value doesn't show that it can be sublimed. Each molecule is in a cube that keeps it over 9 Å from its images, with a dipole correction. The crystal's k-mesh is 2×2×1 for its energies, in a primitive cell of 9.5×13.0×14.4 Å, and repeats over at least 10.5 Å for its relaxation. PBE0's exact exchange is cut off at 7 Å in both phases. No larger or smaller molecule was tried in the vapour. Its vibrations weren't calculated, so it has no vapour pressure, and the crystal's stability is untested.", "known_errors": ["In a check against measurements, rev-vdW-DF2 met our marks for enthalpies and temperatures, but missed our mark for changes between like compounds. They're mostly halides, carbonyls, cyclopentadienyls and β-diketonates, with no amide or alkoxide. Some vibrations, single points and gases' shapes were redone after its first scores.", "On 69 measured crystals the enthalpy's mean error was 13% in rev-vdW-DF2, 13% in r²SCAN-D4, 19% in r²SCAN+rVV10 and 11% in PBE0-D4, with biases of +8%, +3%, +17% and +3%. Part of that is the measurements', as two of one compound differ by 13% on average, in the 39 that have several. In rev-vdW-DF2 the change between 92 like pairs was off by 14 kJ/mol (81% of its mean size), with the right sign in 40 of the 53 changes of 10 kJ/mol or more.", "On 29, the kelvins at which a measured pressure is reached were off by 8%, 12%, 8% and 12%, in that order of methods, and the pressures by a mean 1.0, 1.6, 1.0 and 1.7 powers of ten. For the 16 metal-organics, hypothetical packings included, log10 of the calculated pressure over the measured one averaged +1.2, +1.9, +0.1 and +2.4, and 9 M(acac)3's entropies of sublimation were 12 to 20% too high, which r²SCAN+rVV10's high enthalpies offset.", "Hypothetical packings were off by 24% in 25 enthalpies and 15% in 6 temperatures, in rev-vdW-DF2. The worst temperature, ZrBr4's, was off by -44%.", "A second DFT program, our DFT code, repeated 44 early crystals' static energies on the same structures. It differed by a mean 1.5% in r²SCAN+rVV10, but was always lower in rev-vdW-DF2: by 4 to 7% for compounds with carbon, and by up to 18% for halides.", "In small crystals, 680 eV (six tested) or finer grids (five) moved the static energies by 0.6% at most. Another 3 Å on the least vacuum and the mesh's least repeat (eleven) moved them by up to 0.3%, or 2% in SbI3. A larger cell for the vibrations moved six crystals' entropies by up to 1.6%, and their lowest optical modes by up to 7%, but in 39 whose first cell had forces of over 0.04 eV/Å it moved the entropy by up to 6%, and in 17 of those a low mode by 10 to 58%. ", "For a random 30 early molecules of over 35 atoms, a longer search of the gas's shapes, from another seed, gained at most 0.6 kJ/mol (0.3% of the static energy). "], "spin": {"net_unpaired_electrons": "0", "about": "No other spin of the crystal's own molecule was calculated."}, "sublimation": [{"change": "Al(C14H22N5)(Me)2, crystal → Al(C14H22N5)(Me)2, gas", "static_energy_kJ_per_mol": {"rev-vdW-DF2": 145.7, "r²SCAN-D4": 134.9, "r²SCAN+rVV10": 151.7, "PBE0-D4": 128.7, "range": "23.0 kJ/mol, 16% of their mean size"}, "enthalpy_at_298_K_kJ_per_mol_guessed_as_2RT_less": {"rev-vdW-DF2": 140.7, "r²SCAN-D4": 130.0, "r²SCAN+rVV10": 146.8, "PBE0-D4": 123.7, "range": "23.1 kJ/mol, 17% of their mean size"}}], "parts_of_the_first_static_energy_kJ_per_mol": {"parting_the_rigid_molecules_in_rev-vdW-DF2": 166.5, "their_relaxing_in_the_gas_in_rev-vdW-DF2": -20.8, "the_D4_term_of_r²SCAN-D4": 76.0, "the_D4_term_of_PBE0-D4": 121.9}, "in_rev-vdW-DF2": {"mean_bonds_Å": {"measured": {"Al–N": 1.915, "Al–C": 1.972}, "relaxed_crystal": {"Al–N": 1.93, "Al–C": 1.988}, "gas": {"Al–N": 1.935, "Al–C": 1.984}}, "crystal": {"density_g_per_cm3": 1.198, "short_contacts_between_molecules_Å": {"N···H": 2.45, "C···H": 2.71, "H···H": 2.19}, "space_group": "P2_1/c", "hall_symbol": "-P 2ybc", "cell_Å_and_degrees": [12.978, 9.466, 14.376, 90.0, 94.985, 90.0], "fractional_sites": "Al 0.8132 0.5979 0.1723; N 0.6387 0.9791 0.2262; N 0.5946 0.8511 0.2406; N 0.7568 0.3243 0.0760; N 0.8352 0.4173 0.1026; N 0.6714 0.5966 0.1468; C 0.6903 0.8970 0.3710; C 0.9032 0.2119 0.0577; C 0.6971 0.0076 0.3059; C 0.6246 0.7966 0.3264; C 0.7959 0.1998 0.0478; C 0.9247 0.3482 0.0924; C 0.7581 0.1418 0.3163; C 0.5908 0.6555 0.3580; C 0.7288 0.0805 0.0131; C 0.0268 0.4161 0.1181; C 0.5366 0.7810 0.1630; C 0.6470 0.3631 0.0699; C 0.6100 0.7062 0.0999; C 0.6205 0.4606 0.1496; C 0.8651 0.5470 0.3021; C 0.8787 0.7637 0.1163; H 0.7284 0.8895 0.4414; H 0.9586 0.1315 0.0415; H 0.8094 0.1541 0.2594; H 0.8063 0.1440 0.3831; H 0.7072 0.2354 0.3140; H 0.5098 0.6313 0.3333; H 0.5987 0.6502 0.4346; H 0.6393 0.5718 0.3312; H 0.6830 0.0405 0.0689; H 0.7772 0.9943 0.9901; H 0.6752 0.1128 0.9532; H 0.0824 0.3858 0.0681; H 0.0592 0.3820 0.1880; H 0.0202 0.5319 0.1184; H 0.4902 0.8621 0.1233; H 0.4836 0.7041 0.1913; H 0.6039 0.2630 0.0718; H 0.6262 0.4153 0.0020; H 0.5620 0.6663 0.0374; H 0.6617 0.7880 0.0748; H 0.5352 0.4709 0.1450; H 0.6424 0.4055 0.2166; H 0.8468 0.6305 0.3519; H 0.9500 0.5330 0.3097; H 0.8317 0.4473 0.3260; H 0.8621 0.7731 0.0398; H 0.9637 0.7677 0.1309; H 0.8486 0.8613 0.1468"}, "gas": {"Al(C14H22N5)(Me)2": {"search": "The learned potential OrbMol-v2 relaxed 56 shaken starts, with any groups turned, and no other isomer tried. DFT relaxed the shape that it has in the crystal's start, and the potential's lowest. The second ended lower, by 12.2 kJ/mol.", "ligand_atoms_at_bonding_distance": "Al has 2 C and 2 N", "dipole_D": 3.89, "structure_Å": "Al 1.566 0.173 -1.391; N -2.068 -0.025 0.520; N -2.282 0.407 -0.755; N 1.318 -1.491 0.959; N 1.594 -0.209 0.582; N 0.179 -1.023 -1.713; C -2.307 2.230 0.474; C 1.351 -0.299 2.810; C -2.090 1.084 1.274; C -2.427 1.761 -0.828; C 1.156 -1.580 2.303; C 1.613 0.530 1.708; C -1.942 0.999 2.758; C -2.678 2.486 -2.106; C 0.814 -2.852 2.998; C 1.835 2.005 1.677; C -2.302 -0.552 -1.843; C 1.205 -2.528 -0.062; C -0.939 -0.711 -2.564; C 0.031 -2.274 -1.007; C 1.084 2.067 -1.713; C 3.388 -0.320 -2.012; H -2.385 3.266 0.796; H 1.296 -0.003 3.853; H -2.860 1.332 3.270; H -1.116 1.632 3.122; H -1.737 -0.039 3.055; H -1.824 2.407 -2.797; H -2.843 3.552 -1.900; H -3.569 2.101 -2.628; H -0.159 -3.245 2.660; H 0.750 -2.674 4.079; H 1.571 -3.634 2.828; H 2.084 2.370 2.682; H 0.927 2.526 1.332; H 2.650 2.276 0.992; H -3.064 -0.242 -2.577; H -2.630 -1.505 -1.407; H 1.079 -3.486 0.458; H 2.155 -2.558 -0.622; H -1.106 -1.493 -3.345; H -0.723 0.225 -3.107; H -0.016 -3.148 -1.702; H -0.895 -2.304 -0.393; H 0.830 2.232 -2.777; H 1.932 2.742 -1.500; H 0.224 2.415 -1.118; H 4.152 0.355 -1.585; H 3.466 -0.220 -3.110; H 3.708 -1.349 -1.773"}}}, "run_times": ["r²SCAN single point on a molecule, to choose its spin, in VASP (50 atoms): 68 s on 16 vCPUs (AMD EPYC).", "rev-vdW-DF2 relaxation of a crystal and its cell in VASP (200 atoms): 1,898 s on 16 vCPUs (AMD EPYC).", "single points on a crystal, up to r²SCAN+rVV10, in VASP (200 atoms): 885 s on 16 vCPUs (AMD EPYC).", "single points on a crystal, up to PBE0, in VASP (200 atoms): 4,071 s on 16 vCPUs (AMD EPYC).", "rev-vdW-DF2 single point on a molecule in its crystal's shape, in VASP (50 atoms): 229 s on 16 vCPUs (AMD EPYC).", "a search of a molecule's shapes, with the learned potential OrbMol-v2 (50 atoms): 222 s on 8 vCPUs (Intel Xeon).", "rev-vdW-DF2 relaxation of a molecule in VASP, 2 runs (50 atoms): 767 to 1,944 s each on 16 vCPUs (AMD EPYC, Intel Xeon).", "single points on a molecule, up to r²SCAN+rVV10, in VASP (50 atoms): 337 s on 16 vCPUs (AMD EPYC).", "single points on a molecule, up to PBE0, in VASP (50 atoms): 241 s on 16 vCPUs (AMD EPYC)."]}